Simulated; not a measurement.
{"formula": "Ba8Pt5", "space_group": "Amm2", "property": "surface energy and work function", "of": {"face": "(0 3 1)", "terminations": ["Ba, with Pt at 0.11 Å and Ba at 1.60 Å beneath it as cut", "Ba, with Ba at 0.77 Å and Pt at 0.97 Å beneath it as cut"]}, "method": {"name": "r²SCAN on a slab", "program": "dft", "known_error": "In our r²SCAN tests, work functions were 0.2 eV too low on average and up to 0.7 (37 faces of 16 crystals), and five elements' mean surface energies within 21% of measurement; compounds' are untested."}, "notes": ["The surface stress is rough: in our test on one face of a metal, it went from 0.8 to 1.9 N/m with the mesh and the thickness.", "The cut breaks 12.7 Ba–Pt (3.18 to 3.76 Å) and 8.9 Ba–Ba (3.92 to 4.04 Å) bonds per nm², for the two new faces together.", "The slab's two sides differ, so its energy and stress are their means, and any pair of numbers is in the order of the terminations.", "The slab is bare and stoichiometric. A learned potential (PET-OMat) chose its cut and starting positions, from which r²SCAN relaxed it, with its middle held. A reconstruction may have been missed, and no other thickness was tried.", "The values leave out spin–orbit coupling."], "caution": "Some of these results are doubtful; see the notes after them.", "structure": {"cell": {"a": 4.497, "b": 23.111, "c": 8.771}, "sites": [["Ba", "2a", 0, 0, 0], ["Ba", "2b", 0.5, 0, 0.3779], ["Ba", "4d", 0, 0.1037, 0.6459], ["Ba", "4d", 0, 0.2269, 0.3784], ["Ba", "4e", 0.5, 0.1484, 0.0665], ["Pt", "2b", 0.5, 0, 0.7433], ["Pt", "4d", 0, 0.0936, 0.2654], ["Pt", "4e", 0.5, 0.2141, 0.674]], "relaxed_in": "r²SCAN", "starting_structure": "a calculated one from the Open Quantum Materials Database", "slab": {"atoms": 26, "thickness_A": 11.6, "surface_cell": {"a": 4.5, "b": 17.51, "gamma": 90.0}}}, "values": {"mean_surface_energy_J_per_m2": 0.44, "work_function_eV": [2.27, 2.38], "mean_tensile_surface_stress_averaged_over_directions_N_per_m": 0.2, "outer_atoms_move_out_from_slab_middle_A": [{"Ba": -0.11}, {"Ba": -0.37}]}, "ground_state": {"method": "r²SCAN", "program": "dft", "energy_above_hull_meV_per_atom": 47, "magnetic_order": "none"}, "notes_on_the_results": {"notes": ["Relaxing forms new Pt–Pt bonds of 2.91 Å.", "It moves Pt atoms by up to 2.7 Å, so the values are of a face that has rearranged, and may no longer end as it was cut.", "Another cut of this face gives 0.48 J/m², as the mean of its two sides."]}, "run_times": {"this_property": ["The learned potential PET-OMat, first guess at the structure, which DFT may not use (13 atoms): 8 s on 4 vCPUs (AMD EPYC).", "The learned potential PET-OMat, screening and relaxations of candidate slabs, 3 runs (at most 112 atoms): from 43 s (1 face) to 6.4 min (14 faces) on 16 vCPUs, summing to 8.2 min.", "r²SCAN relaxation in a fixed cell, 4 runs (cell with vacuum, 5 steps): from 42 s (13 atoms, 45 k-points) to 10 min (52 atoms, 18 k-points) on 16 vCPUs (Intel Xeon), summing to 15 min.", "r²SCAN single point, 8 runs: from 47 s (13 atoms, 624 k-points) to 6.0 min (52 atoms, 26 k-points, cell with vacuum) on 16 vCPUs (Intel Xeon), summing to 18 min.", "Together these used 11 vCPU-hours.", "These runs were for 4 cuts of its faces together."]}}